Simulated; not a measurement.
{"formula": "FrCoAlF6", "space_group": "Imma", "property": "magnetic ordering temperature, exchange couplings and magnons", "method": {"name": "r²SCAN+U (U = 2.3 eV on Co) fit to collinear orders' energies, with a classical Monte Carlo", "program": "The DFT code and UppASD 6.0.2", "known_error": "On oxides and fluorides with a U it was mostly too low, and came within a quarter of the measured ordering temperature for 7 of 9 in our first test but only 1 of 11 in a second, where it gave 0.1 to 2 times the measured one, and it was far too high for a ferromagnetic iodide."}, "notes": ["These values belong to the calculated collinear order, which may well not be the real one, and another order would have others.", "The couplings are from the energies of collinear orders, with the relaxed crystal held. 14 runs were made, in cells of up to 36 atoms. The k-meshes have 24 to 45 points.", "The magnons are from linear spin-wave theory without anisotropy.", "The Curie–Weiss temperature is much rougher than an ordering temperature, and can have the wrong sign where couplings compete.", "A coupling's neighbours are the number of such pairs that an atom of its first site has, on average.", "With the same couplings, quantum spins S would have mean-field and Curie–Weiss temperatures (S + 1)/S times as large as these classical ones.", "With a U the couplings and magnons may still be too strong. Classical spins order too low, which can hide that in the temperature.", "The values leave out spin–orbit coupling.", "The remaining notes are on the crystal's structure and ground state.", "Nearly all the compounds of Fr from which the hull is built are copies of like elements' compounds, so a missing competing phase is likelier than usual.", "In our tests on five chlorides and bromides, the gap in r²SCAN with a U was up to 1.5 eV too narrow. We have tested no fluoride, whose gap may be several eV too narrow.", "r²SCAN+U can choose the wrong magnetic order, or give one to a crystal that really has none."], "caution": "Some of these results are doubtful; see the notes after them.", "structure": {"cell": {"a": 7.102, "b": 7.363, "c": 10.155}, "sites": [["Fr", "4e", 0, 0.25, 0.6182], ["Co", "4a", 0, 0, 0], ["Al", "4c", 0.25, 0.25, 0.25], ["F", "4e", 0, 0.25, 0.294], ["F", "4e", 0, 0.25, 0.9213], ["F", "16j", 0.2108, 0.0769, 0.1284]], "relaxed_in": "r²SCAN+U (U = 2.3 eV on Co)", "starting_structure": "a guess, made by putting other elements into another crystal's structure, with its cell estimated from like compounds, by learned potentials and a fit to DFT's volumes"}, "values": {"neel_temperature_K": null, "mean_field_temperature_K": 36, "curie_weiss_temperature_K": -36, "model_keeps_the_order": true, "magnon_bandwidth_meV": 6.2, "fastest_magnon_speed_km_per_s": 3.4, "slowest_magnon_speed_km_per_s": 0.56, "mean_spins_with_what_they_induce_μB": {"Co": 3.0}, "chief_couplings": [{"pair": "Co–Co", "distance_Å": 3.68, "neighbours": 2, "spins": "opposed", "J_meV": -4.54}, {"pair": "Co–Co", "distance_Å": 6.2, "neighbours": 4, "spins": "opposed", "J_meV": -0.06}]}, "ground_state": {"method": "r²SCAN+U", "program": "dft", "energy_above_hull_meV_per_atom": 0, "magnetic_order": "antiferromagnetic"}, "notes_on_the_results": {"notes": ["They are fitted to E = −Σ J e·e over pairs of unit vectors, so a positive J favours parallel spins. There are 6 couplings, out to 7.4 Å, which take in those of longer bonds. Of the couplings, 4 are too small to tell from none, and taken as none. The fit misses the energies by 0.00 meV per spin, where those energies span 9.4 meV per spin.", "All of one atom's couplings add up to: Co +9.35 meV. In such a sum each counts as positive where it favours this order. In the model, parallel spins lie 9.3 meV per spin above this order, with the structure held.", "In the model this order is stable against every small turn, so no spiral, canting or other order lies lower.", "In a classical Monte Carlo (UppASD) it orders at 8.2 K, against 36 K in mean field. Its couplings of over a twentieth of the strongest join the spins only into chains. The Monte Carlo's figure then rests on what little holds the order together, and on the shape of the sample that was simulated, so it isn't given as a value. Whether and where the real crystal orders would also depend on quantum fluctuations and on the anisotropy, which is left out."]}, "run_times": {"this_property": ["r²SCAN+U single point, 2 runs (18 atoms, 45 k-points, spin-polarised): 68 to 74 s each on 4 vCPUs (Intel Xeon).", "r²SCAN+U single point, 12 runs (36 atoms, 24 k-points, spin-polarised): 27 s to 1.8 min each on 16 vCPUs, summing to 11 min.", "UppASD, classical Heisenberg Monte Carlo temperature scan with the model's ground state and spin waves (2 spins and 6 couplings per cell, supercells of some thousands of spins): 31 s on 16 vCPUs (AMD EPYC).", "Together these used 3.3 vCPU-hours."]}}